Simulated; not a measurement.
{"formula": "K2Mg2TeO6", "space_group": "C2/m", "property": "spin–orbit splittings at the band edges", "method": {"name": "r²SCAN with spin–orbit coupling", "program": "dft", "known_error": "In our tests on 11 semiconductors with no atom heavier than tellurium, r²SCAN's split-off energies were typically 5% under the measured ones (in Carrier and Wei, arXiv:cond-mat/0403409), while its gaps are usually too narrow, and its spin splittings have had only one test against measurement (Sakano et al., arXiv:1205.3005)."}, "notes": ["The bands, and so the gap, were made self-consistent with spin–orbit coupling, with no atom moved.", "The crystal has an inversion, which with time reversal keeps every level twofold, so no band's spins are split.", "Coordinates of k are in the reciprocal axes of the conventional cell.", "The remaining notes are on the crystal's structure and ground state.", "The gap in r²SCAN is typically 20 to 30% too narrow, by our tests."], "structure": {"cell": {"a": 5.357, "b": 9.147, "c": 6.515, "beta": 107.88}, "sites": [["K", "4g", 0, 0.1745, 0], ["Mg", "4h", 0, 0.335, 0.5], ["Te", "2c", 0, 0, 0.5], ["O", "4i", 0.2445, 0, 0.3328], ["O", "8j", 0.2142, 0.1556, 0.6698]], "relaxed_in": "r²SCAN", "starting_structure": "a calculated one, made by putting other elements into a structure from the Materials Project or the Crystallography Open Database and relaxing it with the learned potential PET-OMat"}, "values": {"r²SCAN_gap_without_the_coupling_eV": 3.86, "r²SCAN_gap_with_the_coupling_eV": 3.86, "valence_top_at": "zone-boundary point k = (0, 1, 0)", "conduction_bottom_at": "Γ", "valence_spin_splitting_meV": 0, "valence_spin_splitting_coefficient_α_eV_Å": 0, "conduction_spin_splitting_meV": 0, "conduction_spin_splitting_coefficient_α_eV_Å": 0}, "ground_state": {"method": "r²SCAN", "program": "dft", "energy_above_hull_meV_per_atom": 0, "magnetic_order": "none"}, "notes_on_the_results": {"notes": ["Without the coupling, neither edge is a threefold level that lies clear of the other bands, so no split-off energy is given."]}, "run_times": {"this_property": ["r²SCAN+SOC single point with band energies (11 atoms, 63 k-points, with a search for the band edges over many further k-points): 18 s on 16 vCPUs (Intel Xeon)."]}}